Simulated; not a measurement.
{"formula": "RaCuCmO2(BO3)", "space_group": "P4bm", "property": "relaxed structure and formation energy", "method": {"name": "r²SCAN+U (U = 3 eV on Cu)", "program": "dft", "known_error": "On oxides, oxysalts and halides of mono- and divalent Cu in our tests, each left out of the fit of its elements' energies, it missed measured formation enthalpies by 0.02 eV per atom on average."}, "notes": ["DFT took every step of the relaxation. No distortion of lower symmetry was looked for, except any that an order of spins or orbitals brings, so the crystal may be unstable against one.", "The values with spin–orbit coupling rest on a further run, with no atom moved and the spins started along c. All the others leave it out. With Pa to Cm we haven't tested the coupling's effect on the formation energy against measurement, and it can differ much between functionals and between programs.", "The hull is built from a list of measured and predicted phases of these elements, in the same method. Most of those were relaxed by a learned potential and then loosely by DFT, which in a few left the potential's cell as it was.", "The energies of the metals with a U, and of O₂, F₂ and Cl₂, each have a shift that is fitted to measured formation enthalpies.", "The density takes Cm's mass number as 247.", "A label such as O1 counts that element's sites, in the structure's order.", "Our list of phases has no other structure of this formula, so none was compared.", "Nearly all the compounds of Cm and Ra from which the hull is built are copies of like elements' compounds, so a missing competing phase is likelier than usual.", "Radium and curium have no stable isotopes, so this crystal is radioactive.", "In our tests on ten oxides and oxychlorides of divalent Cu, the gap in r²SCAN with a U missed measured ones by 0.4 eV on average, and was from 1.0 too narrow to 0.4 too wide.", "With spin–orbit coupling a gap in r²SCAN+U is usually too narrow, so it needn't be nearer the real one than the gap without.", "r²SCAN+U can choose the wrong magnetic order, or give one to a crystal that really has none."], "caution": "Some of these results are doubtful; see the notes after them.", "values": {"formation_energy_eV_per_atom": -2.694, "energy_above_hull_meV_per_atom": 0, "band_gap_eV": 0.99, "gap_is_direct": false, "least_direct_gap_eV": 1.28, "density_g_per_cm3": 8.87, "volume_Å3_per_atom": 13.05, "magnetic_order": "antiferromagnetic", "kind_of_order_is_decided_in_this_method": true, "net_moment_μB_per_formula_unit": 0.0, "formation_energy_with_spin_orbit_eV_per_atom": -2.684, "band_gap_with_spin_orbit_eV": 0.68, "dimensions_of_bonding": 3, "is_polar": true, "nearest_neighbours_Å": {"B–O": 1.38, "Cu–O": 1.94, "Cm–O": 2.47, "Ra–O": 2.82}, "neighbours": {"Ra": "12 O (4 at 2.82, 4 at 2.99 and 4 at 3.29 Å) [distorted RaO₁₂ cuboctahedron]", "Cu": "5 O (2 at 1.94, 2 at 1.99 and 1 at 2.63 Å)", "Cm": "8 O (4 at 2.47 and 4 at 2.48 Å)", "B": "3 O (2 at 1.38 and 1 at 1.39 Å)", "O1": "1 B at 1.39 Å, 1 Cu at 2.63 Å and 4 Ra at 2.82 Å", "O2": "1 B at 1.38 Å, 2 Cm at 2.47 Å and 2 Ra at 3.29 Å", "O3": "2 Cu at 1.94 and 1.99 Å (174° apart), 2 Cm at 2.48 Å and 2 Ra at 2.99 Å"}, "shortest_distances_of_other_pairs_Å": {"Cu–Cm": 3.22, "Ra–B": 3.35, "Ra–Cu": 3.51, "Ra–Cm": 3.77, "Ra–Ra": 3.93, "Cu–Cu": 3.93, "Cm–Cm": 3.93}, "lowest_mixture_of_other_formulas": [{"formula": "Ra2Cu(BO3)2", "space_group": "Pnma", "share_of_atoms": 0.611, "formation_energy_eV_per_atom": -2.61, "structure_is_by_analogy": true}, {"formula": "CuCm2O4", "space_group": "Cmce", "share_of_atoms": 0.389, "formation_energy_eV_per_atom": -2.802, "structure_is_by_analogy": true}], "energy_above_that_mixture_meV_per_atom": -9}, "structure": {"cell": {"a": 5.557, "c": 7.604}, "sites": [["Ra", "2a", 0, 0, 0], ["Cu", "2b", 0.5, 0, 0.2824], ["Cm", "2a", 0, 0, 0.4962], ["B", "2b", 0.5, 0, 0.7545], ["O", "2b", 0.5, 0, 0.9367], ["O", "4c", 0.1541, 0.6541, 0.667], ["O", "4c", 0.2533, 0.7533, 0.2967]], "relaxed_in": "r²SCAN+U (U = 3 eV on Cu)", "before_relaxation": {"source": "a guess, made by putting other elements into another crystal's structure, with its cell estimated from like compounds, by learned potentials and a fit to DFT's volumes", "space_group": "P4bm", "cell": {"a": 5.555, "c": 7.622}, "sites": [["Ra", "2a", 0, 0, 0], ["Cu", "2b", 0.5, 0, 0.2716], ["Cm", "2a", 0, 0, 0.4923], ["B", "2b", 0.5, 0, 0.7515], ["O", "2b", 0.5, 0, 0.9337], ["O", "4c", 0.1552, 0.6552, 0.6637], ["O", "4c", 0.2524, 0.7524, 0.2866]]}}, "notes_on_the_results": {"notes": ["Through its 12 O, Ra shares faces with 4 Ra, 4 Cu and 2 Cm, edges with 4 B, and corners with 4 Ra and 8 Cm. Through its 5 O, Cu shares faces with 4 Ra, edges with 4 Cm, and corners with 4 Cu (Cu–O–Cu 174°) and 1 B. Through its 8 O, Cm shares faces with 2 Ra, edges with 4 Cu and 4 Cm, and corners with 8 Ra and 4 B. Through its 3 O, B shares edges with 4 Ra, and corners with 1 Cu and 4 Cm.", "The formation energy is relative to bcc Ra, Cu's fitted energy, antiferromagnetic distorted double hcp Cm, α-rhombohedral B and O₂'s fitted energy.", "The relaxed crystal is itself among the listed phases, one built by analogy with a form of BaNdCuBO₅.", "Occupations of the d shells' natural orbitals, out of 1 for each spin, with U = 3 eV on Cu: Cu, majority 1.00 × 3, 0.98, 0.97 and minority 1.00 × 3, 0.98, 0.42.", "The electrons with a U may settle in several states, and this is the lowest that a search found in this cell.", "The band gap is indirect, from Z to M. The least direct gap lies at A."]}, "run_times": {"relaxation_and_ground_state": ["r²SCAN+U single point, 10 runs (18 atoms, spin-polarised): from 34 s (36 k-points) to 2.9 min (144 k-points, light settings) on 4 vCPUs, summing to 11 min.", "r²SCAN+U single point, 11 runs (spin-polarised): from 51 s (18 atoms, 108 k-points, light settings) to 2.5 min (18 atoms, 245 k-points) on 16 vCPUs (Intel Xeon), summing to 17 min.", "r²SCAN+U search for the lowest filling of the orbitals, 2 runs (18 atoms, 18 k-points, spin-polarised, light settings): 50 s to 7.0 min each on 4 vCPUs (Intel Xeon).", "r²SCAN+U relaxation, 4 runs (18 atoms, spin-polarised): from 3.4 min (245 k-points, 7 steps) to 10 min (392 k-points, 8 steps) on 16 vCPUs (Intel Xeon), summing to 32 min.", "r²SCAN+U single point with band energies, 2 runs (18 atoms, 245 k-points, spin-polarised): 3.0 min (bands at 107 k-points) and 3.4 min (bands at 52 k-points) on 16 vCPUs (Intel Xeon).", "r²SCAN+U single point with band energies (18 atoms, 36 k-points, bands at 12 k-points, spin-polarised): 1.8 min on 4 vCPUs (Intel Xeon).", "r²SCAN+U+SOC single point with band energies, 2 runs (18 atoms, 36 k-points): 2.3 min (bands at 12 k-points) and 13 min (with a search for the band edges over many further k-points) on 16 vCPUs (Intel Xeon).", "Together these used 20 vCPU-hours."]}}